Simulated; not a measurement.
{"formula": "CuMg30MnO32", "space_group": "P4/mmm", "property": "band gap", "method": {"name": "HSE06, without phonons or spin–orbit coupling", "program": "dft", "known_error": "In our tests on 44 magnetic insulators of 3d metals, HSE06 missed the measured gap, mostly an edge of absorption, by 0.7 eV on average, and was usually too wide."}, "notes": ["Whether the gap is direct is left open, since the calculated cell is nearly 32 copies of a smaller one, whose bands it folds together.", "HSE06 can hold up moments and open a false gap in a compound that is really a metal, as many with one d electron or a mixed valence are.", "The remaining notes are on the crystal's structure and ground state.", "r²SCAN binds monovalent Cu in oxides too weakly against divalent Cu and the metal, by about 0.1 eV for each Cu atom in our test against measurement. So it makes Cu₂O unstable against CuO and Cu, though the real one is stable.", "r²SCAN+U can choose the wrong magnetic order, or give one to a crystal that really has none."], "caution": "The crystal's structure or ground state is in some doubt; see the notes after the results.", "values": {"band_gap_eV": 2.2, "gap_type": null, "least_direct_gap_eV": null, "sizes_of_the_largest_moments_within_atomic_spheres_μB": {"Mn": 4.21, "Cu": 0.76}}, "structure": {"cell": {"a": 8.406, "c": 8.476}, "sites": [["Cu", "1a", 0, 0, 0], ["Mg", "1b", 0, 0, 0.5], ["Mg", "1d", 0.5, 0.5, 0.5], ["Mg", "2e", 0, 0.5, 0.5], ["Mg", "2f", 0, 0.5, 0], ["Mg", "4j", 0.2483, 0.2483, 0], ["Mg", "4k", 0.2499, 0.2499, 0.5], ["Mg", "8s", 0.2478, 0, 0.2511], ["Mg", "8t", 0.2487, 0.5, 0.2512], ["Mn", "1c", 0.5, 0.5, 0], ["O", "2g", 0, 0, 0.2628], ["O", "2h", 0.5, 0.5, 0.2563], ["O", "4i", 0, 0.5, 0.2493], ["O", "4l", 0.2468, 0, 0], ["O", "4m", 0.2521, 0, 0.5], ["O", "4n", 0.2434, 0.5, 0], ["O", "4o", 0.2494, 0.5, 0.5], ["O", "8r", 0.2501, 0.2501, 0.2492]], "relaxed_in": "r²SCAN+U (U = 1.7 eV on Mn)", "starting_structure": "a calculated one from the Materials Project"}, "ground_state": {"method": "r²SCAN+U", "program": "dft", "energy_above_hull_meV_per_atom": 21, "band_gap_eV": 0.59, "magnetic_order": "ferrimagnetic", "kind_of_order_is_decided_in_this_method": false}, "notes_on_the_results": {"notes": ["The remaining notes are on the crystal's structure and ground state.", "The magnetic order is undecided, since the lowest states are too close to rank with confidence."]}, "run_times": {"this_property": ["HSE06 single point with band energies (64 atoms, 8 k-points, bands at 4 k-points, spin-polarised): 63 s on 32 vCPUs (Intel Xeon)."]}}